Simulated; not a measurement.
{"material": "amorphous SiO₂/largely crystalline HfO₂ with an oxide layer of 50% Sr and 50% Zr", "family": "dipole layers between amorphous silica and largely crystalline hafnia", "design": {"dopant": "Zr", "codopant": "Sr", "share": 50}, "added_cations_1e14_per_cm2": {"Sr": 3.63, "Zr": 3.63}, "method": "Learned potentials made this structure. NEP89 quenched the two films, and PET-MAD relaxed them, and then, with every mass set to 25 u, melted the middle of the stack at 5000 K, held it at 3200 K for 4.5 ps, cooled it to 1400 K in 9 ps and then to 100 K, and relaxed it. r²SCAN at 500 eV (PAW, Γ point, dipole correction) then relaxed it for up to 12 steps, towards 0.12 eV/Å. Atoms tagged 0 stayed where the potentials put them, and those tagged 2 moved as one body. The undoped stacks' and crystalline oxides' values were calculated beforehand in the DFT code, with the same PAW files. A threshold shift is the vacuum step of a blank, which is the same stack with a layer of HfO₂, less this stack's.", "check_against_measurements": "This method missed its check: for six elements, differences between mean shifts were 0.32 V off, where 0.25 was allowed and predicting no change gives 0.44. That supports a large change's direction, and not its size. The other quantities are unchecked. Measured with Sr alone, in other stacks: the most negative of five caps of unknown dose (Kirsch et al., Applied Physics Letters, 2008), whose shifts were 0.25 to 0.6 V in size (Sivasubramani et al., VLSI Symposium 2007). No measured shift was compared for Zr.", "limits": "There is no silicon channel, gate metal or fixed charge, and the layer was put at the interface by hand. The potentials have no explicit long-range electrostatics. PET-MAD's energies favour large dipoles more than r²SCAN's do, so it probably exaggerates differences between layers. The slab's free faces can set its gap. The melt's height is fixed by an assumed volume for each oxide, which the added thickness mostly repeats.", "note": "This is one small glass. Its step scatters from glass to glass by 0.6 to 1.2 V, depending on the layer, so only the mean of many is a prediction. A state's shares are as the DFT code divides it among the atoms, and another division would give other shares.", "zero_of_the_shifts": "The blank only adds HfO₂ to HfO₂, which should shift nothing, yet its vacuum step lies 0.26 ± 0.05 V from that of the stack with no layer, for an unknown cause. So the zero of these shifts is unsure by about that much, and those from the blank were mostly more negative than the measured ones.", "threshold_shift_of_all_cells_V": {"mean": -0.602, "standard_error": 0.078, "cells": 128, "mean_from_the_stack_with_no_layer": -0.338}, "r2SCAN": {"vacuum_step_hafnia_less_silica_eV": 0.052, "slab_gap_eV": 3.578, "highest_filled_state_shares": {"O": 0.95, "Si": 0.0, "Hf": 0.04, "Sr": 0.0, "Zr": 0.0}, "lowest_empty_state_shares": {"O": 0.55, "Si": 0.17, "Hf": 0.01, "Sr": 0.03, "Zr": 0.24}, "threshold_shift_V": -2.438, "largest_force_left_eV_per_angstrom": 0.108, "dopants": {"Sr": {"effective_coordination_number": 5.6, "oxygen_bond_angstrom": 2.552, "share_of_its_oxygens_on_Si": 0.5, "share_of_its_oxygens_on_Hf": 0.5}, "Zr": {"effective_coordination_number": 4.86, "oxygen_bond_angstrom": 2.048, "share_of_its_oxygens_on_Si": 0.62, "share_of_its_oxygens_on_Hf": 0.19}}, "Si_O_Si_bridges": 40, "oxygens_on_one_Si": 15, "O_O_bonds": 0}, "structure_from_the_learned_potentials": {"cell_angstrom": [10.5, 10.5, 29.0], "elements": "O Si Si Si O O O Si O O O Si Si O Si O Si Si Si O Si O O Si O O O Si Si O O O O O Si O O Si O O Si O O O O Si O O Si O O O O Si O Si O O O Si Si O O Si O O O O O O O O Hf O O Hf O O O O Hf O O Hf Hf O Hf O O O Hf O Hf O O O O O Hf O Hf O O O Hf O O Hf O O Hf Hf O O Hf O O O O Hf Hf O O O O Hf O Hf O O Hf O O O Hf O O O Hf O Hf O O Hf O O O O O Sr Zr O Zr O O Sr Sr Sr Zr Zr O O O O", "tags": "11100011111001000110111001011001110001011000001100101011000001110010000121212211121221122211111221212111221211112122221122111122221211222222112111111111111111111111", "positions_angstrom": [[3.701, 1.949, 13.115], [5.279, 5.074, 10.737], [6.313, 7.441, 9.096], [1.159, 3.825, 5.896], [6.919, 7.622, 5.912], [6.469, 1.469, 6.134], [10.392, 4.194, 9.858], [7.406, 3.592, 12.587], [0.268, 8.905, 12.923], [3.274, 8.291, 10.701], [2.274, 7.099, 12.753], [8.874, 3.632, 6.222], [10.361, 4.846, 8.397], [6.101, 4.183, 11.802], [3.841, 4.795, 5.7], [1.033, 4.197, 7.483], [7.846, 0.888, 6.811], [8.167, 0.606, 9.999], [4.138, 9.459, 10.01], [4.77, 3.497, 5.301], [3.697, 7.346, 11.997], [9.764, 1.198, 9.744], [0.387, 6.994, 14.538], [8.081, 8.376, 6.796], [1.217, 0.791, 8.133], [8.508, 2.901, 11.654], [1.856, 8.238, 7.314], [7.16, 1.705, 15.062], [0.405, 0.028, 9.271], [8.982, 2.022, 6.515], [10.392, 9.069, 8.766], [5.628, 8.745, 9.872], [6.74, 0.17, 14.602], [4.923, 7.922, 12.83], [2.26, 1.358, 7.03], [3.602, 4.779, 7.299], [3.718, 9.927, 8.524], [10.377, 10.086, 11.911], [2.317, 4.683, 5.108], [6.887, 0.909, 10.82], [3.25, 1.513, 11.702], [7.567, 8.204, 8.355], [1.594, 2.268, 5.882], [10.159, 4.002, 5.27], [4.715, 6.122, 5.378], [6.066, 3.047, 6.184], [4.092, 5.855, 11.486], [4.056, 0.289, 10.985], [0.318, 7.854, 7.789], [0.245, 6.421, 8.563], [1.034, 10.166, 10.73], [8.157, 9.908, 6.255], [2.028, 2.182, 10.964], [4.162, 3.597, 8.242], [6.134, 1.996, 16.285], [7.014, 9.281, 15.466], [7.372, 3.883, 5.66], [3.384, 2.216, 7.843], [7.768, 0.681, 8.396], [3.17, 9.232, 7.147], [5.41, 7.195, 6.388], [4.411, 4.073, 9.767], [6.369, 6.216, 10.187], [1.399, 8.027, 13.739], [5.585, 6.609, 7.903], [2.811, 0.039, 6.254], [2.397, 8.9, 14.628], [9.612, 7.793, 6.669], [8.996, 4.578, 7.544], [4.389, 8.449, 6.456], [5.712, 3.369, 7.756], [7.733, 8.292, 14.352], [4.168, 0.01, 23.464], [9.426, 8.716, 20.087], [5.64, 0.011, 22.079], [3.113, 10.431, 19.674], [2.875, 8.768, 23.836], [8.16, 7.01, 21.884], [1.741, 7.356, 18.216], [4.571, 3.715, 18.426], [0.301, 1.731, 18.788], [8.163, 3.51, 21.885], [6.925, 8.714, 20.149], [4.168, 3.511, 23.466], [6.752, 5.264, 22.37], [4.27, 8.811, 19.897], [3.025, 3.334, 19.674], [5.635, 7.012, 22.076], [0.069, 1.76, 23.887], [0.068, 8.762, 23.889], [5.926, 1.977, 18.443], [7.118, 3.616, 18.217], [8.456, 3.621, 19.771], [6.988, 1.834, 20.175], [8.225, 9.462, 16.494], [2.914, 0.012, 21.878], [5.316, 8.76, 23.892], [1.708, 8.839, 20.257], [9.42, 3.51, 23.467], [2.228, 5.215, 20.082], [1.501, 5.265, 22.364], [0.515, 9.051, 16.475], [9.481, 1.774, 20.28], [1.615, 0.064, 18.256], [1.505, 1.763, 22.363], [0.384, 7.014, 22.074], [3.91, 9.9, 17.602], [6.755, 1.761, 22.372], [4.282, 1.55, 19.595], [1.78, 1.701, 20.289], [2.302, 9.966, 16.336], [5.636, 8.657, 18.334], [5.64, 3.512, 22.079], [6.932, 5.309, 20.203], [1.504, 8.763, 22.362], [0.389, 0.012, 22.073], [0.066, 5.262, 23.889], [5.313, 5.262, 23.892], [9.679, 3.21, 18.186], [5.875, 5.272, 17.961], [9.418, 7.012, 23.466], [8.166, 0.005, 21.886], [1.85, 3.082, 18.147], [9.637, 0.091, 18.372], [9.581, 7.352, 17.919], [8.211, 10.479, 19.79], [2.912, 3.513, 21.882], [9.422, 0.009, 23.465], [8.126, 5.264, 23.84], [8.129, 1.763, 23.841], [0.335, 8.84, 18.654], [2.872, 5.267, 23.835], [8.12, 4.867, 13.32], [9.505, 5.355, 19.806], [6.753, 8.761, 22.369], [2.908, 7.021, 21.88], [0.387, 3.514, 22.074], [2.876, 1.764, 23.835], [4.165, 7.013, 23.464], [5.316, 1.761, 23.892], [2.976, 7.114, 19.713], [5.362, 5.034, 16.088], [8.126, 8.761, 23.842], [8.287, 6.969, 19.719], [0.302, 3.894, 15.542], [6.744, 2.664, 13.786], [6.99, 7.035, 18.095], [5.755, 8.581, 16.153], [4.504, 6.691, 18.514], [0.505, 5.169, 17.867], [0.172, 2.101, 14.625], [8.781, 1.804, 15.202], [9.89, 5.178, 14.336], [6.601, 0.031, 18.386], [8.912, 9.878, 11.132], [4.101, 3.058, 15.404], [6.607, 9.627, 12.345], [6.249, 6.394, 14.415], [10.488, 2.813, 11.264], [9.378, 7.912, 16.001], [1.751, 1.22, 15.509], [0.279, 3.594, 13.078], [8.764, 5.968, 15.705], [10.442, 1.008, 12.712]]}, "structure_after_r2SCAN": {"cell_angstrom": [10.5, 10.5, 29.0], "elements": "O Si Si Si O O O Si O O O Si Si O Si O Si Si Si O Si O O Si O O O Si Si O O O O O Si O O Si O O Si O O O O Si O O Si O O O O Si O Si O O O Si Si O O Si O O O O O O O O Hf O O Hf O O O O Hf O O Hf Hf O Hf O O O Hf O Hf O O O O O Hf O Hf O O O Hf O O Hf O O Hf Hf O O Hf O O O O Hf Hf O O O O Hf O Hf O O Hf O O O Hf O O O Hf O Hf O O Hf O O O O O Sr Zr O Zr O O Sr Sr Sr Zr Zr O O O O", "tags": "11100011111001000110111001011001110001011000001100101011000001110010000121212211121221122211111221212111221211112122221122111122221211222222112111111111111111111111", "positions_angstrom": [[3.694, 1.824, 13.2], [5.244, 5.077, 10.718], [6.305, 7.452, 9.097], [1.159, 3.825, 5.896], [6.919, 7.622, 5.912], [6.469, 1.469, 6.134], [10.41, 4.198, 9.852], [7.398, 3.552, 12.442], [0.123, 8.863, 12.834], [3.242, 8.179, 10.574], [2.182, 7.112, 12.672], [8.874, 3.632, 6.222], [10.361, 4.846, 8.397], [6.113, 4.081, 11.608], [3.841, 4.795, 5.7], [1.033, 4.197, 7.483], [7.846, 0.888, 6.811], [8.131, 0.679, 10.006], [4.108, 9.408, 10.001], [4.77, 3.497, 5.301], [3.628, 7.336, 11.955], [9.748, 1.225, 9.705], [0.323, 7.001, 14.483], [8.081, 8.376, 6.796], [1.217, 0.791, 8.133], [8.525, 2.842, 11.542], [1.856, 8.238, 7.314], [6.978, 1.782, 14.982], [0.372, 0.042, 9.261], [8.982, 2.022, 6.515], [10.392, 9.069, 8.766], [5.618, 8.757, 9.852], [6.568, 0.236, 14.566], [4.812, 8.018, 12.756], [2.26, 1.358, 7.03], [3.602, 4.779, 7.299], [3.718, 9.927, 8.524], [10.283, 10.104, 11.886], [2.317, 4.683, 5.108], [6.802, 0.995, 10.747], [3.242, 1.436, 11.778], [7.567, 8.204, 8.355], [1.594, 2.268, 5.882], [10.159, 4.002, 5.27], [4.715, 6.122, 5.378], [6.066, 3.047, 6.184], [4.115, 5.816, 11.6], [4.007, 0.188, 11.033], [0.318, 7.854, 7.789], [0.245, 6.421, 8.563], [0.969, 10.183, 10.731], [8.157, 9.908, 6.255], [2.059, 2.146, 11.011], [4.162, 3.597, 8.242], [5.911, 2.141, 16.144], [6.824, 9.327, 15.384], [7.372, 3.883, 5.66], [3.384, 2.216, 7.843], [7.768, 0.681, 8.396], [3.17, 9.232, 7.147], [5.41, 7.195, 6.388], [4.325, 4.145, 9.736], [6.32, 6.24, 10.193], [1.29, 8.039, 13.654], [5.585, 6.609, 7.903], [2.811, 0.039, 6.254], [2.267, 8.979, 14.487], [9.612, 7.793, 6.669], [8.996, 4.578, 7.544], [4.389, 8.449, 6.456], [5.712, 3.369, 7.756], [7.57, 8.379, 14.248], [3.946, 0.124, 23.28], [9.227, 8.837, 19.903], [5.418, 0.125, 21.895], [2.918, 10.548, 19.525], [2.653, 8.882, 23.652], [7.938, 7.123, 21.701], [1.625, 7.545, 17.99], [4.375, 3.82, 18.231], [0.108, 1.841, 18.598], [7.942, 3.624, 21.702], [6.724, 8.812, 19.96], [3.946, 3.624, 23.283], [6.53, 5.377, 22.187], [4.07, 8.932, 19.74], [2.833, 3.44, 19.494], [5.413, 7.126, 21.893], [-0.153, 1.874, 23.703], [-0.154, 8.876, 23.706], [5.737, 2.08, 18.3], [6.938, 3.712, 18.057], [8.274, 3.729, 19.605], [6.796, 1.948, 20.009], [8.015, 9.465, 16.442], [2.693, 0.125, 21.694], [5.094, 8.873, 23.708], [1.498, 8.948, 20.077], [9.198, 3.624, 23.283], [2.03, 5.33, 19.848], [1.28, 5.379, 22.181], [0.304, 9.176, 16.279], [9.293, 1.88, 20.091], [1.433, 0.161, 18.088], [1.283, 1.876, 22.18], [0.162, 7.128, 21.89], [3.752, 10.032, 17.45], [6.533, 1.874, 22.188], [4.083, 1.671, 19.44], [1.573, 1.832, 20.092], [2.148, 10.025, 16.207], [5.453, 8.747, 18.195], [5.418, 3.626, 21.896], [6.733, 5.421, 20.012], [1.282, 8.877, 22.178], [0.167, 0.126, 21.889], [-0.156, 5.376, 23.706], [5.091, 5.376, 23.709], [9.524, 3.35, 18.027], [5.714, 5.382, 17.822], [9.196, 7.125, 23.283], [7.944, 0.118, 21.702], [1.73, 3.163, 17.909], [9.45, 0.21, 18.189], [9.441, 7.422, 17.767], [8.02, 10.593, 19.612], [2.691, 3.627, 21.699], [9.201, 0.122, 23.282], [7.904, 5.377, 23.656], [7.907, 1.877, 23.658], [0.138, 8.963, 18.481], [2.651, 5.381, 23.652], [8.075, 4.866, 13.135], [9.318, 5.466, 19.666], [6.531, 8.875, 22.186], [2.686, 7.134, 21.697], [0.165, 3.627, 21.89], [2.654, 1.878, 23.651], [3.943, 7.127, 23.281], [5.094, 1.874, 23.709], [2.79, 7.24, 19.539], [5.161, 5.149, 15.961], [7.904, 8.874, 23.659], [8.102, 7.076, 19.553], [0.164, 3.965, 15.461], [6.717, 2.655, 13.623], [6.836, 7.126, 17.91], [5.544, 8.628, 16.022], [4.352, 6.801, 18.397], [0.358, 5.296, 17.753], [-0.009, 2.148, 14.599], [8.603, 1.845, 15.187], [9.785, 5.227, 14.219], [6.419, 0.146, 18.224], [8.822, 9.951, 11.094], [3.683, 3.217, 15.666], [6.444, 9.774, 12.319], [6.158, 6.396, 14.277], [10.522, 2.799, 11.241], [9.203, 7.983, 15.862], [1.586, 1.308, 15.436], [0.209, 3.605, 13.026], [8.597, 6.035, 15.514], [10.363, 1.01, 12.7]]}, "run_times": ["melt and quench of 2 cells with the learned potential PET-MAD, 64 runs (164 atoms): 3,184 to 4,962 s each on 4 vCPUs (AMD EPYC, Intel Xeon).", "r²SCAN relaxation, 128 runs (164 atoms): 120 to 1,260 s each on 16 vCPUs (AMD EPYC, Intel Xeon).", "HSE06 single point, 4 runs (164 atoms): 461 to 1,024 s each on 16 vCPUs (AMD EPYC, Intel Xeon)."]}